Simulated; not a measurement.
{"formula": "YZr2Al6", "space_group": "P6/mmm", "property": "relaxed structure and formation energy", "method": {"name": "r²SCAN", "program": "dft", "known_error": "On alloys and other crystals with few anions or none in our tests, it missed measured formation enthalpies by 0.05 eV per atom and volumes by 1.5% on average. Its competing phases and elements may have used any of our builds. Put on one zero, their energies agreed within 0.13 meV per atom in nine of ten, but about one magnetic run in fifty ended in another state."}, "notes": ["A learned potential took the relaxation's first steps, and DFT finished it. No distortion of lower symmetry was looked for, except any that an order of spins or orbitals brings, so the crystal may be unstable against one.", "The hull is built from a list of measured and predicted phases of these elements, in the same method. Most of those were relaxed by a learned potential and then loosely by DFT, which in a few left the potential's cell as it was.", "In our tests the cohesive energies of 22 transition metals missed by 0.4 eV per atom on average, and a compound carries its elements' errors in proportion.", "The states at the Fermi level are averaged over about 0.1 eV.", "The formation energy is relative to hcp Y (ferromagnetic in r²SCAN, unlike the real metal; the moments lower that metal by about 40 meV per Y atom), ω-Zr (lower in r²SCAN than its usual form) and fcc Al.", "Our list of phases has no other structure of this formula, so none was compared."], "values": {"formation_energy_eV_per_atom": -0.495, "energy_above_hull_meV_per_atom": 103, "cohesive_energy_eV_per_atom": 4.61, "band_gap_eV": 0.0, "states_at_fermi_level_per_eV_per_atom": 0.31, "unenhanced_sommerfeld_coefficient_mJ_per_K2_per_mol_of_atoms": 0.74, "density_g_per_cm3": 4.25, "volume_Å3_per_atom": 18.82, "magnetic_order": "none", "dimensions_of_bonding": 3, "is_polar": false, "nearest_neighbours_Å": {"Al–Al": 2.52, "Zr–Al": 3.04, "Y–Al": 3.07}, "neighbours": {"Y": "12 Al at 3.07 Å and 2 Y at 3.30 Å", "Zr": "12 Al at 3.04 Å and 2 Zr at 3.30 Å", "Al": "3 Al (1 at 2.52 and 2 at 2.59 Å), 4 Zr at 3.04 Å and 2 Y at 3.07 Å"}, "lowest_mixture_of_other_formulas": [{"formula": "ZrAl2", "space_group": "P6_3/mmc", "share_of_atoms": 0.667, "formation_energy_eV_per_atom": -0.607, "structure_is_from": "the Materials Project"}, {"formula": "YAl2", "space_group": "Fd-3m", "share_of_atoms": 0.333, "formation_energy_eV_per_atom": -0.581, "structure_is_from": "the Materials Project"}], "energy_above_that_mixture_meV_per_atom": 103}, "structure": {"cell": {"a": 7.693, "c": 3.305}, "sites": [["Y", "1a", 0, 0, 0], ["Zr", "2c", "1/3", "2/3", 0], ["Al", "6k", 0.3364, 0, 0.5]], "relaxed_in": "r²SCAN", "before_relaxation": {"source": "a calculated one from the Alexandria database", "space_group": "P6/mmm", "cell": {"a": 7.762, "c": 3.277}, "sites": [["Y", "1a", 0, 0, 0], ["Zr", "2c", "1/3", "2/3", 0], ["Al", "6k", 0.3364, 0, 0.5]]}}, "notes_on_the_results": {"notes": ["No lower state came from starting with parallel spins."]}, "run_times": {"relaxation_and_ground_state": ["The learned potential PET-MAD, first guess at the structure, which DFT may not use (9 atoms): 13 s on 4 vCPUs (AMD EPYC).", "r²SCAN single point, 5 runs (9 atoms): from 6 s (275 k-points, light settings) to 12 s (735 k-points) on 4 vCPUs, summing to 44 s.", "r²SCAN relaxation (9 atoms, 300 k-points, 5 steps): 12 s on 4 vCPUs (AMD EPYC).", "r²SCAN single point with band energies (9 atoms, 300 k-points, bands at 144 k-points): 5 s on 16 vCPUs (AMD EPYC).", "Together these used 5.9 vCPU-minutes."]}}